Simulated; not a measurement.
{"formula": "Mg4Ta2O9", "space_group": "P-3c1", "property": "the gap in a hybrid made for molecules, with unscreened exchange at long range", "method": {"name": "a long-range corrected hybrid, starting from the crystal as relaxed in r²SCAN", "program": "dft", "settings": {"hybrid": "CAM-B3LYP"}, "run_in": "CAM-B3LYP", "as_run": ["The DFT code calculated the crystal as relaxed in r²SCAN, with no atom moved, in CAM-B3LYP, which has 19% exact exchange at short range and 65% at long range, with parameters fitted to molecules."], "in_general": "CAM-B3LYP (Yanai et al., 2004) and LC-ωPBE (Vydrov and Scuseria, 2006) lack a crystal's screening. Spin–orbit coupling and zero-point motion are left out. Allowing for those, in our tests CAM-B3LYP's gaps were 1 to 3 eV too wide in semiconductors and main-group oxides, and LC-ωPBE's 4 to 5, reaching 5 and 7 with partly filled d shells. CAM-B3LYP was within about 1 eV in alkali halides and alkaline-earth fluorides. The DFT code gives the levels and the moments. Our own scripts find the band edges, taking levels between the k-mesh's points from a like hybrid of shorter range."}, "notes": ["The DFT code calculated the crystal as relaxed in r²SCAN, with no atom moved, in CAM-B3LYP, which has 19% exact exchange at short range and 65% at long range, with parameters fitted to molecules."], "structure": {"cell": {"a": 5.155, "c": 14.029}, "sites": [["Mg", "4d", "1/3", "2/3", 0.0162], ["Mg", "4d", "1/3", "2/3", 0.3094], ["Ta", "4c", 0, 0, 0.1427], ["O", "6f", 0.2885, 0, 0.25], ["O", "12g", 0.0287, 0.3467, 0.9153]], "relaxed_in": "r²SCAN", "starting_structure": "a measured one from the Crystallography Open Database"}, "values": {"band_gap_by_CAM-B3LYP_in_eV": 9.19}, "notes_on_the_results": {"notes": ["Band gap (CAM-B3LYP): 9.19 eV, direct, at Γ. r²SCAN's own gap is 4.85 eV, and direct."]}, "run_times": {"this_calculation": ["CAM-B3LYP single point (30 atoms, 36 k-points): 49 s on 16 vCPUs (AMD EPYC).", "The DFT code, double-range-separated hybrid single point with band energies (30 atoms, 36 k-points, bands at 3 k-points): 2.4 min on 16 vCPUs (AMD EPYC).", "Together these used 52 vCPU-minutes."]}}